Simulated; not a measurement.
{"formula": "MnPt2", "space_group": "Cmcm", "property": "magnetic ground state among collinear orders", "method": {"name": "r²SCAN", "program": "dft", "known_error": "On metals of V to Ni other than oxides and halides in our tests, it told rightly whether a magnet has a net moment or is an antiferromagnet in 82 of 96, made strong magnets' net moments 14% too large on average, and gave moments to 13 of 22 that have no magnetic order. Its competing phases and elements may have used any of our builds. Put on one zero, their energies agreed within 0.13 meV per atom in nine of ten, but about one magnetic run in fifty ended in another state."}, "notes": ["The moments are spins alone, and a site's is that within a sphere whose radius is about 0.4 of its atom's shortest bond.", "A label such as Pt1 counts that element's sites, in the structure's order.", "The values with spin–orbit coupling rest on a further run, with no atom moved and the spins started along c. All the others leave it out.", "Plain r²SCAN's moments in the antiferromagnetic metals that we tested were about right where the measured ones are large, but 1 to 2 μB too high where those are about 2 μB or less. Plain r²SCAN also gives moments, small or large, to many metals that have no magnetic order.", "r²SCAN's large moments on Mn made several metals' volumes over 5% too large in our tests."], "caution": "Some of these results are doubtful; see the notes after them.", "structure": {"cell": {"a": 3.832, "b": 11.813, "c": 3.968}, "sites": [["Mn", "4c", 0, 0.0866, 0.25], ["Pt", "4c", 0, 0.4206, 0.25], ["Pt", "4c", 0, 0.7446, 0.25]], "relaxed_in": "r²SCAN", "starting_structure": "a calculated one from the Alexandria database"}, "values": {"magnetic_order": "antiferromagnetic", "kind_of_order_is_decided_in_this_method": true, "net_moment_μB_per_formula_unit": 0.0, "site_moments_μB": {"Mn": [4.03, -4.03], "Pt1": [0.07, -0.07]}, "with_spin_orbit": {"sizes_of_spin_moments_μB": {"Mn": 4.01}}, "without_it_on_the_same_k_points": {"sizes_of_spin_moments_μB": {"Mn": 4.03}}, "list_of_orders": [{"order": "the ground state's order (spins opposed in all of the Mn–Mn pairs at 2.90 Å, none at 3.81 Å and all at 4.75 Å)", "energy_meV_per_magnetic_atom": -119}, {"order": "spins opposed in half of the Mn–Mn pairs at 2.90 Å, none at 3.81 Å and half at 4.75 Å", "energy_meV_per_magnetic_atom": -94}, {"order": "spins opposed in all of the Mn–Mn pairs at 2.90 Å, all at 3.81 Å and half at 4.75 Å", "energy_meV_per_magnetic_atom": -74}, {"order": "spins opposed in all of the Mn–Mn pairs at 2.90 Å, none at 3.81 Å and none at 4.75 Å", "energy_meV_per_magnetic_atom": -74}, {"order": "parallel spins", "energy_meV_per_magnetic_atom": 0}]}, "ground_state": {"method": "r²SCAN", "program": "dft", "energy_above_hull_meV_per_atom": 34}, "notes_on_the_results": {"notes": ["By their coarse meshes of k-points, the list's energies can be several meV off.", "Another structure of this formula, one built by analogy with a form of MnPd₂, in space group Pnma, lies 21 meV per atom below the crystal.", "Spins are opposed in all of the Mn–Mn pairs at 2.85 Å and in none at 3.83 Å. The spins form alternating (010) layers, 2.0 to 3.9 Å apart.", "This is the lowest state found from nine collinear starts. The list's distances and energies, per Mn, are from rougher runs with fewer k-points, on the structure relaxed from parallel spins. With the two compared states relaxed and with the full k-points, this state lies 123 meV per Mn below parallel spins. The list leaves out further states, from −71 up."]}}